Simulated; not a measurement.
{"formula": "RbPaOS2", "space_group": "P2_1/m", "property": "effective masses", "method": {"name": "r²SCAN+rVV10 without spin–orbit coupling or phonons, as the bare bands' conductivity masses, averaged over each edge's carriers at 300 K", "program": "The DFT code and BoltzTraP2 26.3.1"}, "notes": ["A carrier's mass is the harmonic mean over directions.", "The distance to the next band is the least at one k-point, among the states within 0.1 eV of the edge.", "A density-of-states mass gives the effective density of states at 300 K, and can lie under the conductivity mass where a band isn't parabolic.", "Values are capped at 50 mₑ. A heavier mass is only rough, and the interpolation's noise can make it far too light.", "In reality an actinide's 5f bands are much changed by spin–orbit coupling and by correlation, which are left out, so the figures for any edge that is made of them are only a rough guide.", "Coordinates of k are in the reciprocal axes of the conventional cell.", "The remaining notes are on the crystal's structure and ground state.", "Few compounds of Pa have been made, so a missing competing phase is likelier than usual.", "The gap in r²SCAN+rVV10 is typically 20 to 30% too narrow, by our tests.", "With spin–orbit coupling a gap in r²SCAN+rVV10 is usually too narrow, so it needn't be nearer the real one than the gap without."], "caution": "Some of these results are doubtful; see the notes after them.", "values": {"electron_mass_mₑ": 26, "electron_masses_by_direction_mₑ": {"along b": 17, "at 3° from c": 19, "at 3° from the normal to the bc plane": "over 50"}, "electron_density_of_states_mass_mₑ": 22, "effective_density_of_conduction_states_at_300_K_per_cm3": 2.6e+21, "conduction_bottom_at": "near k = (0.23, 0.17, 0.04)", "distance_to_the_next_conduction_band_eV": 0.0, "hole_mass_mₑ": 4.0, "hole_masses_by_direction_mₑ": {"at 7° from [101]": 2.5, "along b": 3.6, "at 15° from [10−1]": 15}, "hole_density_of_states_mass_mₑ": 5.5, "effective_density_of_valence_states_at_300_K_per_cm3": 3.2e+20, "valence_top_at": "zone-boundary point k = (0.5, 0, 0)", "distance_to_the_next_valence_band_eV": 0.04}, "structure": {"cell": {"a": 7.701, "b": 4.134, "c": 8.853, "beta": 105.75}, "sites": [["Rb", "2e", 0.1973, 0.25, 0.3101], ["Pa", "2e", 0.3085, 0.25, 0.8208], ["O", "2e", 0.0572, 0.25, 0.7656], ["S", "2e", 0.6592, 0.25, 0.3639], ["S", "2e", 0.6762, 0.25, 0.9615]], "relaxed_in": "r²SCAN+rVV10", "starting_structure": "a calculated one from the Alexandria database"}, "ground_state": {"method": "r²SCAN+rVV10", "program": "dft", "energy_above_hull_meV_per_atom": 56, "magnetic_order": "none"}, "notes_on_the_results": {"notes": ["Electrons, whose edge lies at a point near k = (0.23, 0.17, 0.04): 17.0 mₑ along b, 19.1 at 3° from c and 200 at 3° from the normal to the bc plane, with a harmonic mean of 25.8. Their density-of-states mass, with all bands and valleys, is 21.9 mₑ. At the edge's own wavevector, the next band lies 0.13 eV higher. Among the states within 0.1 eV of the edge, that vertical distance falls to zero."], "on_the_method": {"known_error": "We have no test on bands as narrow as its electrons' and holes', whose masses depend strongly on the functional, and whose real carriers often hop as small polarons."}}, "run_times": {"this_property": ["r²SCAN+rVV10 single point with band energies, 5 runs (10 atoms, 36 k-points): from 5 s (bands at 63 k-points) to 9 s (bands at 70 k-points) on 16 vCPUs, summing to 33 s.", "r²SCAN+rVV10 single point with band energies (10 atoms, 36 k-points, bands at 2 k-points): 10 s on 4 vCPUs (Intel Xeon).", "BoltzTraP2, band interpolation and Boltzmann transport (10 atoms, 11 bands, 390 irreducible k-points): 7 s on 4 vCPUs (AMD EPYC).", "Together these used 9.9 vCPU-minutes."]}}